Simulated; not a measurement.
{"formula": "La2Cu2O2SeS", "space_group": "P4mm", "property": "piezoelectric response", "method": {"name": "r²SCAN, from the Berry phases and stresses of strained cells, the Born charges and the vibrations at Γ, at 0 K", "program": "dft", "known_error": "In our tests of r²SCAN on three crystals like wurtzite, d₃₃ was 2 to 20% from the measured one, and a soft crystal's coefficients, or those whose electrons' and atoms' parts largely cancel, can be much further off."}, "notes": ["The coefficients are the independent ones of one domain, in Voigt's notation, with x along a and y in the plane of a and b. e is for a held strain, and d for a free crystal. Both change sign in the inverted crystal.", "The remaining notes are on the crystal's structure and ground state.", "r²SCAN binds monovalent Cu in oxides too weakly against divalent Cu and the metal, by about 0.1 eV for each Cu atom in our test against measurement. So it makes Cu₂O unstable against CuO and Cu, though the real one is stable.", "r²SCAN puts Cu's and Ag's filled d levels too high, so such a compound's gap is typically 0.6 to 1.1 eV too narrow, and can close."], "caution": "Some of these results are doubtful; see the notes after them.", "structure": {"cell": {"a": 4.017, "c": 8.691}, "sites": [["La", "1a", 0, 0, 0], ["La", "1b", 0.5, 0.5, 0.2883], ["Cu", "2c", 0.5, 0, 0.6621], ["O", "2c", 0.5, 0, 0.1439], ["Se", "1a", 0, 0, 0.485], ["S", "1b", 0.5, 0.5, 0.8097]], "relaxed_in": "r²SCAN", "starting_structure": "a calculated one from the Materials Project"}, "values": {"largest_longitudinal_e_C_per_m2": 0.19, "largest_longitudinal_d_pC_per_N": 2.0, "largest_shear_d_pC_per_N": 4.3, "size_of_hydrostatic_d_pC_per_N": 1.6, "largest_longitudinal_g_mV_m_per_N": 11.4, "largest_thickness_coupling_k2_percent": 0.2, "largest_shear_thickness_coupling_k2_percent": 0.3, "largest_clamped_film_e31f_C_per_m2": 0.1, "largest_harvesting_figure_GPa": 0.06, "e_C_per_m2": {"e15": 0.14, "e31": 0.13, "e33": 0.14}, "d_pC_per_N": {"d15": 4.3, "d31": 0.3, "d33": 1.0}, "elastic_constants_GPa": {"C11": 176, "C12": 47.5, "C13": 58.9, "C33": 108, "C44": 32.5, "C66": 44.1}}, "ground_state": {"method": "r²SCAN", "program": "dft", "energy_above_hull_meV_per_atom": 1, "magnetic_order": "none"}, "notes_on_the_results": {"notes": ["The longitudinal e is largest in size along any direction 44° from c, at +0.19 C/m². Of that, +0.06 comes from the electrons with the atoms held, and +0.13 from the atoms' shifts, to which the vibration at 113 cm⁻¹ (52% La, 29% Se and 15% Cu, by kinetic energy) gives +0.31.", "A plate's most nearly longitudinal thickness vibration has a coupling k² of up to 0.2%, with the plate's normal along (x, y, z) = (0.40, 0.40, 0.82). Along it, the static permittivity with the cell held is 18.4, and the stiffness against stretching is 120 GPa. A shear thickness vibration's k² is up to 0.3%, with the normal along any direction normal to c. Its motion is along (x, y, z) = (0.00, 0.00, 1.00) if the normal lies along x, with an e of 0.14 C/m² in size and a stiffness at zero field of 32.5 GPa. The static permittivity along that normal is 22.4.", "In a film that its substrate holds in the plane, the transverse coefficient e₃₁,f, which is the charge on its faces for a stretch in the plane, is up to 0.10 C/m² in size, with the film's normal along any direction 55° from c. With that normal, e₃₁,f is −0.10 C/m² for a stretch along (x, y, z) = (−0.57, 0.00, 0.82) if the normal lies between x and z, against −0.01 for one across that. Of the −0.10, −0.01 comes from the electrons with the atoms held, and −0.09 from the atoms' shifts, to which the vibration at 113 cm⁻¹ (52% La, 29% Se and 15% Cu, by kinetic energy) gives −0.47. The harvesting figure e₃₁,f²/ε is up to 0.06 GPa, with the normal along any direction 54° from c, where the film's relative permittivity is 20.4.", "In size, the largest longitudinal d is 2.0 pC/N, along any direction 49° from c. The largest voltage coefficient g of a plate with electrodes on its faces, which is d over the free crystal's permittivity, both along its normal, is 11.4 mV m/N, along any direction 45° from c. The largest shear coefficient of any cut is 4.3 pC/N in size, with the field along any direction normal to c, and the shear in a plane that contains the field. The hydrostatic coefficient, which is the polarisation that an equal pressure on all sides gives, is 1.6 pC/N in size. For a field along the polar axis, in whichever sense gives the larger result, the least of the three principal strain coefficients is 0.3 pC/N. That is no further from zero than its error of 0.8 pC/N, so its sign isn't settled."]}, "run_times": {"this_property": ["r²SCAN DFPT Γ-point phonons, permittivity and Born charges with their ground state (8 atoms, 100 k-points, further k-points of its own for the field's response): 37 s on 16 vCPUs (AMD EPYC).", "r²SCAN single point with Berry-phase polarisation, 5 runs (8 atoms, 256 k-points): 15 to 26 s each on 4 vCPUs, summing to 1.8 min.", "Together these used 17 vCPU-minutes."]}}